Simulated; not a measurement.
{"formula": "NaTl2Ni2F7", "space_group": "I4/mmm", "property": "Bader charges", "method": {"name": "r²SCAN+U (U = 2.4 eV on Ni), with Bader's analysis of the density", "program": "our DFT code", "known_error": "In our tests on over 100 crystals, our DFT code's and VASP's mean charges of an element differed by 0.01 e in the median, and by about 0.3 e at most, in perchlorates, where our DFT code's match a calculation with all the electrons."}, "notes": ["A Bader charge is not an oxidation state: in a salt it's usually smaller, and in an alloy it also counts how the atoms share the space.", "Our own script averages the atoms' charges, and gives any maximum of the density on a bond between two like atoms of a non-metal or metalloid to those atoms.", "The values leave out spin–orbit coupling.", "The remaining notes are on the crystal's structure and ground state.", "In our tests on five chlorides and bromides, the gap in r²SCAN with a U was up to 1.5 eV too narrow. We have tested no fluoride, whose gap may be several eV too narrow.", "With spin–orbit coupling a gap in r²SCAN+U is usually too narrow, so it needn't be nearer the real one than the gap without.", "r²SCAN+U can choose the wrong magnetic order, or give one to a crystal that really has none."], "values": {"mean_charges_e": {"Na": 0.93, "Tl": 0.86, "Ni": 1.48, "F": -0.8}, "mean_basin_volumes_Å3": {"Na": 9.7, "Tl": 27.2, "Ni": 8.3, "F": 13.5}}, "structure": {"cell": {"a": 3.999, "c": 21.936}, "sites": [["Na", "2a", 0, 0, 0], ["Tl", "4e", 0, 0, 0.1837], ["Ni", "4e", 0, 0, 0.4106], ["F", "2b", 0, 0, 0.5], ["F", "4e", 0, 0, 0.3198], ["F", "8g", 0, 0.5, 0.0861]], "relaxed_in": "r²SCAN+U (U = 2.4 eV on Ni)", "starting_structure": "a calculated one from the Alexandria database"}, "ground_state": {"method": "r²SCAN+U", "program": "our DFT code", "energy_above_hull_meV_per_atom": 28, "magnetic_order": "antiferromagnetic"}, "run_times": {"this_property": ["Our DFT code, r²SCAN+U single point with Bader charges (24 atoms, 128 k-points, spin-polarised): 2.3 min on 16 vCPUs (Intel Xeon)."]}}